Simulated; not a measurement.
{"formula": "CsNdSnS4", "space_group": "P2_1/m", "property": "refractive index and optical absorption", "method": {"name": "r²SCAN+rVV10 by independent particles, moved to HSE06's gap, without excitons, local fields, phonons or spin–orbit coupling", "program": "our DFT code", "known_error": "We have no test with 4f electrons held in the core, and in our tests on 54 other crystals with direct gaps over 1.2 eV, it missed the refractive index measured below the gap by 3% on average."}, "notes": ["The 4f electrons of Nd are held in the core, so every transition from or to them is missing, and the real crystal can absorb light below these onsets.", "The onsets share the error of HSE06's gap. In our tests on six semiconductors with 4f electrons in the core, HSE06's gap was narrower than the measured one, mostly an edge of absorption, by 0.35 eV on average and by up to 0.6.", "Coordinates of k are in the reciprocal axes of the conventional cell.", "The remaining notes are on the crystal's structure and ground state.", "Nd is calculated as trivalent, with its 4f electrons held in the core, so their moment and levels are left out. Its PAW file is pslibrary's, regenerated with an added f projector that was set by agreement with VASP.", "The gap in r²SCAN+rVV10 is usually too narrow, but the 4f levels that are left out, above all Pr's and Tb's, can really lie inside a wide gap, and make the real one narrower still.", "The ground state's values with spin–orbit coupling are our DFT code's without it, plus the changes that VASP finds in r²SCAN, since our DFT code can't add it with our PAW files that hold 4f electrons in the core."], "structure": {"cell": {"a": 6.79, "b": 6.892, "c": 9.444, "beta": 108.64}, "sites": [["Cs", "2e", 0.246, 0.25, 0.4425], ["Nd", "2e", 0.2765, 0.25, 0.9494], ["Sn", "2e", 0.7264, 0.25, 0.8309], ["S", "2e", 0.9304, 0.25, 0.6708], ["S", "2e", 0.9516, 0.25, 0.0819], ["S", "4f", 0.4833, 0.5119, 0.7998]], "relaxed_in": "r²SCAN+rVV10", "starting_structure": "a calculated one from the Alexandria database"}, "values": {"refractive_index_at_long_wavelengths": 2.2, "electronic_permittivity": 4.84, "refractive_index_at_589_nm": 2.3, "refractive_index_at_589_nm_by_polarisation": {"at 35° from c": 2.25, "along b": 2.28, "at 17° from a": 2.37}, "birefringence_at_long_wavelengths": 0.091, "birefringence_at_589_nm": 0.115, "abbe_number": 16, "onset_of_direct_absorption_at_1_per_μm_eV": 3.49, "onset_above_band_gap_eV": 0.45, "onset_of_direct_absorption_at_10_per_μm_eV": 4.06, "direct_absorption_at_589_nm_per_μm": 0, "efficiency_of_an_ideal_solar_cell_0.5_μm_thick_by_direct_absorption_percent": 1.5}, "ground_state": {"method": "r²SCAN+rVV10", "program": "our DFT code", "energy_above_hull_meV_per_atom": 26, "magnetic_order_without_4f_moments": "none"}, "notes_on_the_results": {"notes": ["Every transition is moved up by 0.61 eV, which makes the least direct gap 3.14 eV, as in HSE06. The band gap in HSE06 is 3.04 eV, and without phonons nothing is absorbed between the two.", "The transition across r²SCAN+rVV10's least direct gap, at a point near k = (0.45, 0, −0.19), is weak: its Kane energy 2|p|²/m is 0.01 eV, as a mean over polarisations. The first transition at that point whose mean Kane energy is 1 eV or more lies 1.08 eV higher.", "Direct absorption that is under 1 per μm, but can still matter in a thick piece, begins at the least direct gap of 3.14 eV.", "Some polarisation reaches 1 per μm at 3.37 eV, and at 3.80 eV all of them do, a spread of 0.43 eV. The first polarisation lies along b and the last at 37° from a, 90° apart.", "Up to 10 eV, the mean ε₂, smoothed by 0.1 eV, has peaks of 4.9 at 4.7 eV, 9.1 at 6.6 eV and 8.0 at 7.4 eV.", "Sunlight (AM1.5G) offers 1.7 mA/cm² above the band gap of 3.04 eV, of which a film 500 nm thick on a mirror, with no reflection at its front, absorbs 0.6 by direct transitions. With only the radiative loss of a perfect absorber with that gap, a film's efficiency would be 1.5%."]}, "run_times": {"this_property": ["Our DFT code, HSE06 single point with band energies (14 atoms, 24 k-points, bands at 4 k-points): 4.5 min on 16 vCPUs (Intel Xeon).", "Our DFT code, r²SCAN+rVV10 single point with independent-particle optics (14 atoms, 48 k-points, 24-point k-mesh for the optics, 142 bands, k·p interpolation between the k-points): 3.0 min on 4 vCPUs (Intel Xeon).", "Our DFT code, r²SCAN+rVV10 single point with independent-particle optics (14 atoms, 48 k-points, 1 k-point for the optics, 41 empty bands): 79 s on 4 vCPUs (Intel Xeon).", "Together these used 89 vCPU-minutes."]}}